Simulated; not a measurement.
{"kind": "a ferroelectric domain wall's energy and its barrier to moving", "material": "SiC", "phase": "wurtzite (P6₃mc), whose non-polar parent has flat hexagonal layers. That phase is assumed, and needn't be the stable one, nor switch in practice", "condition": "a bulk crystal strained across its polar axis, by +2% in both directions, with c relaxed, as in a film", "wall": "180° wall on (21-30), an IDB* with a kink every 2½ cells, whose step moves those kinks", "method": "Plane-wave PAW DFT at 0 K, with no applied field and no zero-point energy, in our DFT code, whose builds are named with the runs below. The main method is r²SCAN+rVV10, on whose forces the structures were relaxed. The periodic cell has 108 sites and two walls, and is 28 Å long. Its first two vectors are the single domain's, and its third was free, under that domain's own stress, so that the energies are enthalpies. The two domains were joined at a plane and relaxed, from 3 starts. The learned potential PET-MAD then relaxed 15 shaken or shifted copies of one wall, and found no other low form that passed our tests. The step is a climbing elastic band of 7 images, on which one wall moves by 1.03 Å to its next like place, everywhere at once. PET-MAD relaxed 4 starting paths, and DFT 2 of them, with steps that the potential proposed. All that was done again in r²SCAN and PBEsol, each from its own relaxed crystal. The values in LDA and HSE06 are single points on the main method's structures, stretched to each one's own lattice, which tend to agree better than separate relaxations would. Our DFT code's energies are on a 4×3×1 k-mesh through Γ, where the relaxations had it shifted, at a cutoff of 390 eV. Its search for lower electronic states was on for each of those points, which were closed shells, without spin. A real wall moves far more easily, by small nuclei and with the help of heat.", "numerical_checks": "In a few early wurtzites and PbTiO₃, VASP's wall energies and barriers on the same structures lay within 3% of these. In 19 walls a search three times as wide changed no energy by over 0.1%, and lowered no barrier by over 3.4 mJ/m² (7%). In short cells of 17 wurtzites and PbTiO₃ the RPA's wall energies lay 3 to 14% over r²SCAN's, and its barriers within 9%. In AgI, CuI and CuBr its energies were 25 to 290% higher, and its barriers up to 41%. In nine fluorites its energies lay within 3%, but for the Pbca wall's, which were about 10 mJ/m² (35 to 71%) lower, and its barriers were up to 54% higher. In longer cells GaN's values moved by under 1%, and the energy and barrier of PbTiO₃'s 90° wall by 1.5 and 11%.", "series": ["The 180° wall on (21-30), an IDB* with a kink every 2½ cells, whose step moves those kinks, in bulk SiC that is strained across its polar axis, changing the biaxial strain"], "lab_check": "No measured barrier or binding energy was found, nor any directly measured wall energy, so those are unchecked. The main method met five of six marks on walls' structure and gap, which were set beforehand. At GaN's (10-10) wall one domain's Ga layers lie 7.5 pm along c from the other's N layers, against a measured 8 ± 1 (7% less), and the wall expands by 4.7 pm, against 0 ± 4, which is the miss (1.7% of the planes' spacing; Labat et al., doi:10.1021/acsnano.5b03857). That plane is lower than (11-20), as is seen. The gap there is unchanged within 0.4%, where luminescence suggests a fall of 0.55% (arXiv:1607.04036). That met its mark only barely, so small changes of a gap shouldn't be trusted. In GaN with 31% Sc, the steps between facing columns are 2% larger for the metals, and 15% smaller for N, than those imaged in a film that its authors modelled at that share (arXiv:2312.08645).", "wall_energy_mJ_per_m2": {"r²SCAN+rVV10": 488.4, "r²SCAN": 471.6, "PBEsol": 480.6, "LDA": 499.1, "HSE06": 490.7}, "barrier_to_one_step_mJ_per_m2": {"r²SCAN+rVV10": 354.3, "r²SCAN": 352.1, "PBEsol": 325.5, "LDA": 335.7, "HSE06": 360.1}, "agreement": "The methods agree on the sign of the wall's energy, and span 6% of the largest value. The methods agree on the sign of the barrier, and span 10% of the largest value.", "frame": "The wall lies in the xy plane, with the domain A above it and B below, and a step moves it upwards, so that B grows. From the non-polar parent, A's cations are shifted against its anions towards +x, and B's towards −x, and at a 90° wall both towards +z as well. A row is a line of atoms along x.", "in_r²SCAN+rVV10": {"single_domain": {"lattice_Å": {"a": 3.134, "c": 5.027}, "tensile_stress_GPa": {"a": 11.6, "c": 0.0}, "change_of_polarisation_as_the_wall_passes_by_Berry_phases_µC_per_cm2": 367.2}, "expansion_across_the_wall_pm": 4, "offset_of_A's_cation_lattice_from_B's_along_x_and_y_pm": [74, 0], "rows_across_the_wall": {"columns": "element, height above the wall (Å), shift along x (Å) from the middle of its three anions in the basal plane and the two along c", "rows": ["Si -6.5 -0.614", "Si -5.8 -0.614", "Si -5.5 -0.614", "Si -4.8 -0.613", "Si -4.4 -0.616", "Si -3.8 -0.615", "Si -3.4 -0.617", "Si -2.7 -0.618", "Si -2.4 -0.620", "Si -1.7 -0.622", "Si -1.4 -0.513", "Si -0.7 -0.516", "Si -0.3 -0.517", "Si 0.3 0.517", "Si 0.7 0.515", "Si 1.4 0.513", "Si 1.7 0.621", "Si 2.4 0.620", "Si 2.7 0.618", "Si 3.4 0.617", "Si 3.8 0.615", "Si 4.4 0.616", "Si 4.8 0.613", "Si 5.5 0.614", "Si 5.8 0.614", "Si 6.5 0.614", "Si 6.8 0.614"]}, "bonds_and_charges": {"about": "An ion's neighbours are the counter-ions within 1.27 times the mean of its three shortest bonds.", "in_a_domain": {"Si": {"ions_by_number_of_neighbours": {"4": 2}, "shortest_mean_longest_bond_Å": [1.9, 1.908, 1.911], "least_and_most_Bader_charge": [2.86, 2.86]}, "C": {"least_and_most_Bader_charge": [-2.86, -2.86]}}, "within_2.9_Å_of_the_wall": {"Si": {"ions_by_number_of_neighbours": {"4": 12}, "shortest_mean_longest_bond_Å": [1.878, 1.9, 1.918], "least_and_most_Bader_charge": [2.86, 2.89]}, "C": {"least_and_most_Bader_charge": [-2.88, -2.87]}}, "the_same_at_the_top_of_the_step": {"Si": {"ions_by_number_of_neighbours": {"3": 1, "4": 10}, "shortest_mean_longest_bond_Å": [1.854, 1.896, 1.933], "least_and_most_Bader_charge": [2.7, 2.9]}, "C": {"least_and_most_Bader_charge": [-2.9, -2.74]}}}, "step": {"wall's_area_in_the_cell_Å2": 41.7, "images'_energies_meV": [0, 410, 925, 608, 925, 584, 138, 1, 0], "share_of_the_step's_dipole_by_formal_charges": [0.0, 0.12, 0.3, 0.49, 0.7, 0.84, 0.94, 1.0, 1.0], "furthest_move": "Si, by 0.73 Å", "order": "The cell's 2 moving rows go one after another.", "field_that_would_tilt_every_image_below_the_start_to_first_order_MV_per_cm": 34.0}}, "in_r²SCAN": {"lattice_Å": {"a": 3.137, "c": 5.032}, "tensile_stress_GPa": {"a": 11.6, "c": 0.0}, "change_of_polarisation_as_the_wall_passes_by_Berry_phases_µC_per_cm2": 366.5}, "in_PBEsol": {"lattice_Å": {"a": 3.137, "c": 5.027}, "tensile_stress_GPa": {"a": 11.1, "c": 0.0}, "change_of_polarisation_as_the_wall_passes_by_Berry_phases_µC_per_cm2": 365.3}, "band_edges": {"about": "On the k-mesh, with the potentials lined up in the middles of the domains.", "r²SCAN+rVV10": {"gap_of_a_single_domain_eV": 2.791, "gap_of_the_cell_with_walls_eV": 2.746, "shifts_of_its_valence_and_conduction_edges_eV": [0.11, 0.06]}, "HSE06": {"gap_of_a_single_domain_eV": 3.351, "gap_of_the_cell_with_walls_eV": 3.305, "shifts_of_its_valence_and_conduction_edges_eV": [0.11, 0.06]}}, "structure_in_r²SCAN+rVV10": {"about": "The atoms within 5.5 Å of the plane where the domains were joined, in Å.", "cell": [[5.027, 0.0, 0.0], [0.0, 8.292, 0.0], [0.0, 2.964, 27.769]], "atoms": ["Si 2.220 4.737 -5.489", "C 0.321 4.737 -5.488", "Si -0.292 -0.001 -4.803", "C 2.835 -0.001 -4.804", "Si 2.220 1.776 -4.465", "C 0.321 1.777 -4.462", "Si -0.294 5.330 -3.779", "C 2.834 5.328 -3.779", "Si 2.219 7.103 -3.440", "C 0.320 7.106 -3.434", "Si -0.295 2.368 -2.749", "C 2.839 2.373 -2.754", "Si 2.217 4.143 -2.410", "C 0.325 4.141 -2.412", "Si -0.298 7.705 -1.720", "C 2.843 7.697 -1.728", "Si 2.224 1.171 -1.421", "C 0.318 1.174 -1.417", "Si -0.292 4.769 -0.727", "C 2.835 4.755 -0.729", "Si 2.222 6.498 -0.390", "C 0.322 6.512 -0.387", "Si 0.440 1.792 0.391", "C 2.340 1.778 0.389", "Si 2.954 3.521 0.727", "C -0.173 3.535 0.730", "Si 0.439 7.120 1.423", "C 2.345 7.117 1.418", "Si 2.960 0.586 1.722", "C -0.181 0.593 1.730", "Si 0.445 4.147 2.410", "C 2.337 4.150 2.413", "Si 2.957 5.923 2.751", "C -0.177 5.917 2.756", "Si 0.443 1.188 3.441", "C 2.342 1.185 3.436", "Si 2.956 2.960 3.781", "C -0.172 2.963 3.780", "Si 0.443 6.514 4.466", "C 2.342 6.514 4.463", "Si 2.955 8.292 4.804", "C -0.172 8.291 4.805", "Si 0.442 3.554 5.490", "C 2.341 3.554 5.490"]}, "run_times": ["r²SCAN+rVV10 relaxation of the unit cell in our DFT code, with starts or steps proposed by the learned potential PET-MAD, and its Berry phases, 2 runs (4 atoms): 21 to 38 s each on 8 vCPUs (AMD EPYC).", "r²SCAN+rVV10 relaxations and elastic bands of a clean wall in our DFT code, with starts or steps proposed by the learned potential PET-MAD (108 atoms): 749 s on 16 vCPUs (AMD EPYC).", "r²SCAN+rVV10 single points in our DFT code, with a search for lower electronic states (108 atoms): 79 s on 16 vCPUs (Intel Xeon).", "LDA relaxation of the unit cell in our DFT code, with starts or steps proposed by the learned potential PET-MAD, and its Berry phases, 2 runs (4 atoms): 16 to 21 s each on 8 vCPUs (AMD EPYC).", "LDA single points in our DFT code, with a search for lower electronic states (108 atoms): 21 s on 16 vCPUs (AMD EPYC).", "HSE06 relaxation of the unit cell in our DFT code, with starts or steps proposed by the learned potential PET-MAD, 2 runs (4 atoms): 16 to 23 s each on 8 vCPUs (AMD EPYC).", "HSE06 single points in our DFT code, with a search for lower electronic states (108 atoms): 24 s on one H200.", "r²SCAN relaxation of the unit cell in our DFT code, with starts or steps proposed by the learned potential PET-MAD, and its Berry phases, 2 runs (4 atoms): 21 to 34 s each on 8 vCPUs (AMD EPYC).", "r²SCAN relaxations and elastic bands of a clean wall in our DFT code, with starts or steps proposed by the learned potential PET-MAD (108 atoms): 870 s on 16 vCPUs (AMD EPYC).", "r²SCAN single points in our DFT code, with a search for lower electronic states (108 atoms): 28 s on 16 vCPUs (AMD EPYC).", "PBEsol relaxation of the unit cell in our DFT code, with starts or steps proposed by the learned potential PET-MAD, and its Berry phases, 2 runs (4 atoms): 19 to 41 s each on 8 vCPUs (AMD EPYC).", "PBEsol relaxations and elastic bands of a clean wall in our DFT code, with starts or steps proposed by the learned potential PET-MAD (108 atoms): 793 s on 16 vCPUs (AMD EPYC).", "PBEsol single points in our DFT code, with a search for lower electronic states (108 atoms): 23 s on 16 vCPUs (AMD EPYC)."]}